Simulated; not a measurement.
{"material": "Ru on AlGaN₂(0001)", "family": "contacts to nitride semiconductors", "design": {"semiconductor": "AlGaN2", "face": "(0001)", "contact": "Ru"}, "name": "Ru on AlGaN₂(0001)", "semiconductor": "AlGaN2", "semiconductor_face": "(0001)", "contact": "Ru", "contact_structure": "hcp", "contact_space_group": "P6_3/mmc", "spin": "none, so any magnetic order is left out", "terminating_element": null, "segregated_element": null, "method": "Periodic cells of alternating semiconductor and contact, each with two interfaces and its own orientation of the contact, which takes the strain. The learned potential PET-MAD chose each cell's endings and arrangement. Our DFT code then relaxed all but the semiconductor's middle in r²SCAN (PAW, 480 eV). A barrier joins r²SCAN's Fermi level to the bulk's HSE06 band edges through the electrostatic potential in that middle, with spin–orbit coupling in the valence edge. It is the named face's, and the interface energy is the mean of that face's and the opposite one's. The interface energy is against the bulk semiconductor and the strained contact, whose strain energy is the learned potential's, at the chemical potentials given, which are in the middle of any range that is left free, and against the pure element for any added atoms. That with no reservoir has each cell at the potentials that favour it least, of those that the two crystals allow with the difference between the two mixed elements held as given. A relaxation has settled once its forces are under 0.12 eV/Å and the next step promises under 0.03 eV, or once they are under 0.35 eV/Å and two steps have gained under 0.03 eV.", "check_against_measurements": {"summary": "This method failed its comparison with measurements on such contacts. Against published electron barriers of 13 contacts on GaN and AlN, it was 1.16 eV off (root mean square), though studies of n-type and p-type layers differ by more than that among themselves. Within one study, the difference between two contacts was 1.00 eV off, which is worse than the 0.42 eV of predicting none. AlGaN₂, BN, most compounds and interface energies are unchecked. That comparison came before the search was made to favour stoichiometric faces, and a rerun of most of its cases was still worse than predicting none. The calculated gaps of GaN and AlN are 3.15 and 5.61 eV, against a measured 3.43 (Liu et al., MRS Proceedings) and 6.02 (Physical Review B 82, 075208, 2010). So these values are this method's, and aren't known to be a real contact's.", "properties": {}}, "notes": ["across this face the ordered alloy is a stack of pure planes, and each face is tried with only three of its four endings, so which parent compound's layer the contact meets, and a surplus of up to a plane, needn't be a preference", "on this polar face the barrier is rough, as the potential's slope in the semiconductor's middle is followed in a straight line to the face", "every interface is clean and at 0 K; the search lets the outer 3 to 4 Å of each crystal mix, which for a reactive metal can take up most or all of the contact, as that may be only 11 Å thick", "the search is short and can miss the lowest arrangement, and the barriers have no image lowering or band bending", "the k-mesh is shifted to leave out the zone's centre, so states at a band's very edge aren't sampled; a negative barrier means that the Fermi level lies in the band, and its size is rough", "VASP supplied the band edges' small steps from the k-mesh to the true extrema, and the spin–orbit shift", "the two mixed elements' chemical potentials differ as the energies of formation of AlN and GaN do, or as nearly as the contact allows", "in choosing the cells, any more or less N than a stoichiometric face has was priced at whichever end of the semiconductor's range of chemical potentials favours it least", "AlGaN₂ is an ordered crystal, which stands for the alloy with equal parts", "the search could add or remove outer atoms, so the element that meets the contact needn't be the one that usually ends this face"], "electron_barrier_eV": 2.46, "hole_barrier_eV": 1.72, "hse06_band_gap_eV": 4.18, "interface_energy_J_per_m2": 2.51, "interface_energy_with_no_reservoir_J_per_m2": 2.51, "values_are": "means over the cells", "cells_without_a_result": 0, "barrier_standard_error_eV": 0.19, "barrier_standard_error_is": "from the 0.27 eV by which such a contact's cells usually scatter", "chemical_potentials_against_the_elements_eV": {"Al": -2.6, "Ga": -0.65, "N": -0.65, "Ru": 0.0}, "cells": [{"contact_face": "(0001)", "contact_strains_percent": [0.8, 0.8], "area_angstrom2": 25.7, "formula": "Al12Ga15N27Ru32", "electron_barrier_eV": 2.47, "hole_barrier_eV": 1.71, "interface_energy_J_per_m2": 2.48, "rough_electron_barrier_at_the_opposite_face_eV": 1.9, "k_mesh": [6, 6, 1], "largest_force_eV_per_angstrom": 0.07, "relaxation_settled": true, "thickest_mixed_layer_angstrom": 0.0, "contact_atoms": 32, "contact_atoms_over_3.6_angstrom_from_the_semiconductors": 24, "structure_from_the_learned_potential": {"lattice_angstrom": [[0.0, 5.448, 0.0], [-4.718, -2.724, 0.0], [0.812, 2.249, 40.371]], "species": ["Ru", "Ru", "Ru", "Ru", "Ru", "Ru", "Ru", "Ru", "N", "N", "N", "Ga", "Ga", "Ga", "N", "N", "N", "Al", "Al", "Al", "N", "N", "N", "Ga", "Ga", "Ga", "N", "N", "N", "Al", "Al", "Al", "N", "N", "N", "Ga", "Ga", "Ga", "N", "N", "N", "Al", "Al", "Al", "N", "N", "N", "Ga", "Ga", "Ga", "N", "N", "N", "Al", "Al", "Al", "N", "N", "N", "Ga", "Ga", "Ga", "Ru", "Ru", "Ru", "Ru", "Ru", "Ru", "Ru", "Ru", "Ru", "Ru", "Ru", "Ru", "Ru", "Ru", "Ru", "Ru", "Ru", "Ru", "Ru", "Ru", "Ru", "Ru", "Ru", "Ru"], "cartesian_positions_angstrom": [[-1.554, 3.692, -14.634], [-3.981, -0.451, -14.634], [-3.899, 2.244, -14.633], [-1.571, 0.92, -14.604], [-3.141, 3.646, -12.637], [-0.945, 2.371, -12.547], [-3.138, 0.735, -12.548], [-0.624, 5.098, -12.546], [-1.556, 2.706, -10.521], [-3.138, 0.019, -10.522], [-0.022, -0.008, -10.518], [-4.706, -0.914, -9.858], [-3.148, 1.826, -9.857], [-1.581, 4.529, -9.856], [-3.146, 1.82, -7.899], [-4.713, -0.911, -7.899], [-1.577, 4.535, -7.898], [-3.145, 0.001, -7.315], [-0.002, -0.002, -7.316], [-1.571, 2.722, -7.316], [-3.146, 0.001, -5.429], [-0.002, -0.0, -5.429], [-1.573, 2.723, -5.429], [-4.718, -0.908, -4.756], [-1.574, 4.54, -4.756], [-3.146, 1.817, -4.756], [-4.718, -0.908, -2.798], [-1.573, 4.54, -2.798], [-3.145, 1.816, -2.798], [-3.145, 0.0, -2.226], [0.0, 0.0, -2.226], [-1.573, 2.724, -2.226], [-3.145, 0.0, -0.334], [0.0, 0.0, -0.334], [-1.573, 2.724, -0.334], [-4.718, -0.908, 0.334], [-1.573, 4.54, 0.334], [-3.145, 1.816, 0.334], [-4.718, -0.908, 2.3], [-1.573, 4.54, 2.3], [-3.145, 1.816, 2.3], [-3.145, 0.0, 2.872], [0.0, 0.0, 2.872], [-1.573, 2.724, 2.872], [-3.146, 0.002, 4.768], [0.0, 0.0, 4.768], [-1.576, 2.725, 4.768], [-4.719, -0.906, 5.426], [-1.573, 4.541, 5.427], [-3.146, 1.817, 5.434], [0.0, 1.817, 7.389], [-1.573, -0.907, 7.392], [-3.146, 1.817, 7.407], [-0.007, 0.007, 7.961], [-1.565, 2.728, 7.962], [-3.147, -0.007, 7.962], [-0.014, 0.012, 9.864], [-1.56, 2.731, 9.864], [-3.15, -0.014, 9.864], [-3.148, 1.818, 10.523], [-1.574, -0.907, 10.586], [-4.719, -0.906, 10.604], [-0.775, 0.427, 12.974], [-0.78, 3.19, 12.974], [-3.106, -0.913, 12.974], [-3.124, 1.81, 13.057], [-2.315, 0.437, 15.07], [-2.339, 3.194, 15.071], [-4.713, 1.796, 15.071], [-4.696, -0.915, 15.07], [-3.124, 1.809, 17.207], [-0.765, 3.168, 17.214], [-3.125, -0.911, 17.214], [-0.76, 0.45, 17.214], [-2.334, 0.449, 19.337], [-4.691, -0.914, 19.341], [-2.337, 3.169, 19.335], [-4.695, 1.81, 19.336], [-3.127, 1.806, 21.47], [-0.763, 3.172, 21.464], [-3.114, -0.918, 21.47], [-0.761, 0.454, 21.47], [-2.332, 0.447, 23.587], [-4.682, -0.902, 23.586], [-2.326, 3.156, 23.587], [-4.707, 1.811, 23.586]]}, "structure_relaxed_in_r2scan": {"lattice_angstrom": [[0.0, 5.448, 0.0], [-4.718, -2.724, 0.0], [0.797, 2.249, 40.305]], "species": ["Ru", "Ru", "Ru", "Ru", "Ru", "Ru", "Ru", "Ru", "N", "N", "N", "Ga", "Ga", "Ga", "N", "N", "N", "Al", "Al", "Al", "N", "N", "N", "Ga", "Ga", "Ga", "N", "N", "N", "Al", "Al", "Al", "N", "N", "N", "Ga", "Ga", "Ga", "N", "N", "N", "Al", "Al", "Al", "N", "N", "N", "Ga", "Ga", "Ga", "N", "N", "N", "Al", "Al", "Al", "N", "N", "N", "Ga", "Ga", "Ga", "Ru", "Ru", "Ru", "Ru", "Ru", "Ru", "Ru", "Ru", "Ru", "Ru", "Ru", "Ru", "Ru", "Ru", "Ru", "Ru", "Ru", "Ru", "Ru", "Ru", "Ru", "Ru", "Ru", "Ru"], "cartesian_positions_angstrom": [[-1.549, 3.681, -14.617], [-3.954, -0.448, -14.612], [-3.898, 2.258, -14.618], [-1.561, 0.928, -14.6], [-3.13, 3.642, -12.621], [-0.909, 2.359, -12.564], [-3.134, 0.765, -12.561], [-0.642, 5.081, -12.565], [-1.561, 2.712, -10.514], [-3.142, 0.015, -10.517], [-0.017, -0.007, -10.511], [-4.712, -0.913, -9.857], [-3.146, 1.822, -9.856], [-1.579, 4.535, -9.856], [-3.147, 1.82, -7.891], [-4.715, -0.91, -7.891], [-1.578, 4.537, -7.891], [-3.146, 0.001, -7.313], [-0.003, -0.001, -7.314], [-1.572, 2.723, -7.313], [-3.146, 0.001, -5.424], [-0.001, -0.0, -5.424], [-1.573, 2.723, -5.424], [-4.718, -0.908, -4.756], [-1.574, 4.54, -4.756], [-3.146, 1.816, -4.756], [-4.718, -0.908, -2.798], [-1.573, 4.54, -2.798], [-3.145, 1.816, -2.798], [-3.145, 0.0, -2.226], [0.0, 0.0, -2.226], [-1.573, 2.724, -2.226], [-3.145, 0.0, -0.334], [0.0, 0.0, -0.334], [-1.573, 2.724, -0.334], [-4.718, -0.908, 0.334], [-1.573, 4.54, 0.334], [-3.145, 1.816, 0.334], [-4.718, -0.908, 2.3], [-1.573, 4.54, 2.3], [-3.145, 1.816, 2.3], [-3.145, 0.0, 2.872], [0.0, 0.0, 2.872], [-1.573, 2.724, 2.872], [-3.145, 0.004, 4.765], [0.002, 0.001, 4.765], [-1.574, 2.725, 4.765], [-4.718, -0.906, 5.426], [-1.572, 4.542, 5.427], [-3.146, 1.818, 5.435], [0.001, 1.82, 7.385], [-1.572, -0.903, 7.386], [-3.145, 1.821, 7.406], [-0.008, 0.01, 7.969], [-1.563, 2.733, 7.966], [-3.145, -0.005, 7.966], [-0.014, 0.016, 9.866], [-1.556, 2.737, 9.86], [-3.144, -0.01, 9.86], [-3.142, 1.823, 10.525], [-1.573, -0.905, 10.606], [-4.715, -0.899, 10.6], [-0.764, 0.432, 13.0], [-0.772, 3.185, 12.999], [-3.112, -0.908, 12.998], [-3.124, 1.812, 13.053], [-2.325, 0.446, 15.068], [-2.345, 3.181, 15.073], [-4.699, 1.796, 15.07], [-4.699, -0.916, 15.09], [-3.121, 1.811, 17.194], [-0.768, 3.175, 17.191], [-3.12, -0.907, 17.189], [-0.759, 0.451, 17.192], [-2.339, 0.441, 19.321], [-4.699, -0.921, 19.326], [-2.343, 3.166, 19.316], [-4.701, 1.802, 19.32], [-3.123, 1.813, 21.441], [-0.762, 3.182, 21.437], [-3.116, -0.909, 21.439], [-0.761, 0.455, 21.441], [-2.338, 0.441, 23.571], [-4.694, -0.911, 23.569], [-2.336, 3.161, 23.57], [-4.706, 1.807, 23.568]]}}, {"contact_face": "(0001)", "contact_strains_percent": [2.6, 2.6], "area_angstrom2": 60.0, "formula": "Al28Ga35N63Ru72", "electron_barrier_eV": 2.45, "hole_barrier_eV": 1.74, "interface_energy_J_per_m2": 2.53, "rough_electron_barrier_at_the_opposite_face_eV": 1.85, "k_mesh": [4, 4, 1], "largest_force_eV_per_angstrom": 0.084, "relaxation_settled": true, "thickest_mixed_layer_angstrom": 0.0, "contact_atoms": 72, "contact_atoms_over_3.6_angstrom_from_the_semiconductors": 54, "structure_from_the_learned_potential": {"lattice_angstrom": [[-1.573, 8.172, 0.0], [-6.291, -5.448, 0.0], [1.916, -0.71, 40.194]], "species": ["Ru", "Ru", "Ru", "Ru", "Ru", "Ru", "Ru", "Ru", "Ru", "Ru", "Ru", "Ru", "Ru", "Ru", "Ru", "Ru", "Ru", "Ru", "N", "N", "N", "N", "N", "N", "N", "Ga", "Ga", "Ga", "Ga", "Ga", "Ga", "Ga", "N", "N", "N", "N", "N", "N", "N", "Al", "Al", "Al", "Al", "Al", "Al", "Al", "N", "N", "N", "N", "N", "N", "N", "Ga", "Ga", "Ga", "Ga", "Ga", "Ga", "Ga", "N", "N", "N", "N", "N", "N", "N", "Al", "Al", "Al", "Al", "Al", "Al", "Al", "N", "N", "N", "N", "N", "N", "N", "Ga", "Ga", "Ga", "Ga", "Ga", "Ga", "Ga", "N", "N", "N", "N", "N", "N", "N", "Al", "Al", "Al", "Al", "Al", "Al", "Al", "N", "N", "N", "N", "N", "N", "N", "Ga", "Ga", "Ga", "Ga", "Ga", "Ga", "Ga", "N", "N", "N", "N", "N", "N", "N", "Al", "Al", "Al", "Al", "Al", "Al", "Al", "N", "N", "N", "N", "N", "N", "N", "Ga", "Ga", "Ga", "Ga", "Ga", "Ga", "Ga", "Ru", "Ru", "Ru", "Ru", "Ru", "Ru", "Ru", "Ru", "Ru", "Ru", "Ru", "Ru", "Ru", "Ru", "Ru", "Ru", "Ru", "Ru", "Ru", "Ru", "Ru", "Ru", "Ru", "Ru", "Ru", "Ru", "Ru", "Ru", "Ru", "Ru", "Ru", "Ru", "Ru", "Ru", "Ru", "Ru", "Ru", "Ru", "Ru", "Ru", "Ru", "Ru", "Ru", "Ru", "Ru", "Ru", "Ru", "Ru", "Ru", "Ru", "Ru", "Ru", "Ru", "Ru"], "cartesian_positions_angstrom": [[-4.646, 2.059, -14.615], [-6.84, 0.289, -14.615], [-7.276, 3.072, -14.612], [-3.103, 6.69, -14.59], [-5.18, 4.81, -14.589], [-4.196, -0.63, -14.589], [-2.599, 3.897, -14.564], [-6.28, -2.405, -14.564], [-2.028, 1.208, -14.563], [-6.245, 1.804, -12.655], [-3.103, -1.826, -12.605], [-4.207, 3.424, -12.542], [-2.263, 5.43, -12.536], [-5.891, -0.776, -12.54], [-0.807, 0.054, -12.538], [-3.52, 0.726, -12.534], [-5.122, -3.453, -12.534], [-1.545, 2.718, -12.484], [-6.253, -0.039, -10.547], [-4.703, 2.771, -10.549], [-3.103, 5.457, -10.543], [-0.053, -0.016, -10.534], [-4.731, -2.77, -10.533], [-3.175, 0.031, -10.53], [-1.571, 2.723, -10.435], [-6.293, 1.816, -9.896], [-4.701, 4.558, -9.861], [-4.706, -0.936, -9.86], [-1.602, -0.906, -9.857], [-1.541, 4.54, -9.84], [-3.161, 1.84, -9.839], [-6.304, -3.661, -9.838], [-6.29, 1.815, -7.939], [-4.71, 4.548, -7.904], [-4.714, -0.921, -7.902], [-1.586, -0.908, -7.9], [-1.568, 4.546, -7.886], [-3.152, 1.817, -7.884], [-6.288, -3.64, -7.883], [-6.284, -0.001, -7.321], [-0.004, -0.007, -7.321], [-4.721, 2.729, -7.321], [-1.573, 2.724, -7.31], [-4.716, -2.73, -7.311], [-3.151, 0.0, -7.31], [-3.142, 5.451, -7.31], [-4.719, -2.724, -5.427], [-6.288, 0.004, -5.435], [-3.147, 0.001, -5.426], [-4.724, 2.726, -5.434], [0.0, -0.005, -5.434], [-1.574, 2.725, -5.426], [-3.146, 5.448, -5.426], [-6.292, -3.634, -4.757], [-1.571, 4.542, -4.757], [-4.719, -0.908, -4.755], [-6.292, 1.816, -4.754], [-1.574, -0.908, -4.755], [-3.149, 1.818, -4.757], [-4.719, 4.541, -4.754], [-6.291, -3.632, -2.798], [-1.573, 4.54, -2.798], [-4.718, -0.908, -2.798], [-6.291, 1.816, -2.798], [-1.573, -0.908, -2.798], [-3.145, 1.816, -2.798], [-4.718, 4.54, -2.798], [-4.718, -2.724, -2.226], [-6.291, 0.0, -2.226], [-3.145, 0.0, -2.226], [-4.718, 2.724, -2.226], [0.0, 0.0, -2.226], [-1.573, 2.724, -2.226], [-3.145, 5.448, -2.226], [-4.718, -2.724, -0.334], [-6.291, 0.0, -0.334], [-3.145, 0.0, -0.334], [-4.718, 2.724, -0.334], [0.0, 0.0, -0.334], [-1.573, 2.724, -0.334], [-3.145, 5.448, -0.334], [-6.291, -3.632, 0.334], [-1.573, 4.54, 0.334], [-4.718, -0.908, 0.334], [-6.291, 1.816, 0.334], [-1.573, -0.908, 0.334], [-3.145, 1.816, 0.334], [-4.718, 4.54, 0.334], [-6.291, -3.632, 2.3], [-1.573, 4.54, 2.3], [-4.718, -0.908, 2.3], [-6.291, 1.816, 2.3], [-1.573, -0.908, 2.3], [-3.145, 1.816, 2.3], [-4.718, 4.54, 2.3], [-4.718, -2.724, 2.872], [-6.291, 0.0, 2.872], [-3.145, 0.0, 2.872], [-4.718, 2.724, 2.872], [0.0, 0.0, 2.872], [-1.573, 2.724, 2.872], [-3.145, 5.448, 2.872], [-4.719, -2.724, 4.768], [-6.291, 0.001, 4.768], [-3.147, 0.001, 4.77], [-4.72, 2.724, 4.768], [-0.001, 0.002, 4.767], [-1.573, 2.724, 4.767], [-3.148, 5.449, 4.767], [-6.291, -3.631, 5.43], [-1.574, 4.541, 5.426], [-4.72, -0.909, 5.43], [-6.293, 1.817, 5.43], [-1.572, -0.907, 5.429], [-3.147, 1.819, 5.429], [-4.72, 4.541, 5.429], [-1.574, 4.54, 7.387], [-4.718, 4.538, 7.396], [-1.568, -0.907, 7.396], [-6.289, -3.63, 7.399], [-6.297, 1.816, 7.397], [-3.146, 1.821, 7.396], [-4.719, -0.912, 7.399], [-3.143, 0.002, 7.951], [-6.296, -0.001, 7.958], [-3.144, 5.446, 7.96], [-4.726, 2.723, 7.962], [-1.569, 2.73, 7.961], [-6.292, -5.441, 7.967], [-4.714, -2.73, 7.968], [-3.14, 0.005, 9.846], [-6.3, -0.007, 9.856], [-3.147, 5.447, 9.857], [-1.57, 2.733, 9.862], [-4.74, 2.719, 9.867], [-4.71, -2.738, 9.88], [-6.292, -5.431, 9.88], [-4.707, -0.916, 10.537], [-3.16, 1.829, 10.541], [-1.566, -0.897, 10.557], [-6.318, 1.793, 10.577], [-4.701, 4.528, 10.586], [-1.582, 4.54, 10.59], [-6.293, -3.61, 10.6], [-0.185, 0.449, 12.914], [-4.349, -3.09, 12.922], [-0.71, 3.234, 12.944], [-3.282, 4.134, 12.951], [-5.346, 2.292, 12.962], [-1.196, 5.925, 12.954], [-2.262, -1.321, 13.008], [-2.787, 1.387, 13.028], [-4.866, -0.401, 13.03], [-5.931, -3.47, 14.994], [-4.887, 3.865, 15.002], [-6.932, 2.021, 15.005], [-2.76, 5.641, 15.011], [-6.459, -0.735, 15.023], [-2.256, 2.912, 15.022], [-1.69, 0.166, 15.044], [-3.854, -1.632, 15.051], [-4.344, 1.122, 15.071], [-2.248, -1.33, 17.15], [-4.358, -3.142, 17.152], [-3.3, 4.131, 17.141], [-0.14, 0.489, 17.153], [-5.393, 2.327, 17.154], [-2.764, 1.4, 17.154], [-1.196, 5.946, 17.142], [-4.881, -0.415, 17.156], [-0.679, 3.207, 17.144], [-2.768, 5.638, 19.252], [-4.864, 3.83, 19.255], [-2.248, 2.915, 19.252], [-6.96, 2.007, 19.256], [-4.343, 1.101, 19.254], [-1.72, 0.185, 19.255], [-6.448, -0.717, 19.252], [-3.823, -1.624, 19.255], [-5.919, -3.442, 19.255], [-2.25, -1.33, 21.367], [-4.347, -3.137, 21.364], [-3.287, 4.126, 21.368], [-0.146, 0.494, 21.365], [-5.384, 2.317, 21.366], [-2.766, 1.393, 21.366], [-1.201, 5.947, 21.368], [-4.877, -0.413, 21.365], [-0.675, 3.215, 21.365], [-2.769, 5.639, 23.474], [-4.857, 3.844, 23.465], [-2.233, 2.899, 23.466], [-6.953, 2.025, 23.466], [-4.34, 1.099, 23.453], [-1.705, 0.172, 23.465], [-6.46, -0.719, 23.465], [-3.837, -1.627, 23.464], [-5.915, -3.441, 23.471]]}, "structure_relaxed_in_r2scan": {"lattice_angstrom": [[-1.573, 8.172, 0.0], [-6.291, -5.448, 0.0], [1.918, -0.717, 40.161]], "species": ["Ru", "Ru", "Ru", "Ru", "Ru", "Ru", "Ru", "Ru", "Ru", "Ru", "Ru", "Ru", "Ru", "Ru", "Ru", "Ru", "Ru", "Ru", "N", "N", "N", "N", "N", "N", "N", "Ga", "Ga", "Ga", "Ga", "Ga", "Ga", "Ga", "N", "N", "N", "N", "N", "N", "N", "Al", "Al", "Al", "Al", "Al", "Al", "Al", "N", "N", "N", "N", "N", "N", "N", "Ga", "Ga", "Ga", "Ga", "Ga", "Ga", "Ga", "N", "N", "N", "N", "N", "N", "N", "Al", "Al", "Al", "Al", "Al", "Al", "Al", "N", "N", "N", "N", "N", "N", "N", "Ga", "Ga", "Ga", "Ga", "Ga", "Ga", "Ga", "N", "N", "N", "N", "N", "N", "N", "Al", "Al", "Al", "Al", "Al", "Al", "Al", "N", "N", "N", "N", "N", "N", "N", "Ga", "Ga", "Ga", "Ga", "Ga", "Ga", "Ga", "N", "N", "N", "N", "N", "N", "N", "Al", "Al", "Al", "Al", "Al", "Al", "Al", "N", "N", "N", "N", "N", "N", "N", "Ga", "Ga", "Ga", "Ga", "Ga", "Ga", "Ga", "Ru", "Ru", "Ru", "Ru", "Ru", "Ru", "Ru", "Ru", "Ru", "Ru", "Ru", "Ru", "Ru", "Ru", "Ru", "Ru", "Ru", "Ru", "Ru", "Ru", "Ru", "Ru", "Ru", "Ru", "Ru", "Ru", "Ru", "Ru", "Ru", "Ru", "Ru", "Ru", "Ru", "Ru", "Ru", "Ru", "Ru", "Ru", "Ru", "Ru", "Ru", "Ru", "Ru", "Ru", "Ru", "Ru", "Ru", "Ru", "Ru", "Ru", "Ru", "Ru", "Ru", "Ru"], "cartesian_positions_angstrom": [[-4.666, 2.074, -14.597], [-6.825, 0.296, -14.605], [-7.291, 3.067, -14.599], [-3.106, 6.683, -14.58], [-5.184, 4.818, -14.574], [-4.19, -0.629, -14.577], [-2.602, 3.917, -14.574], [-6.276, -2.414, -14.573], [-2.061, 1.209, -14.571], [-6.269, 1.81, -12.641], [-3.091, -1.814, -12.601], [-4.199, 3.443, -12.551], [-2.207, 5.453, -12.56], [-5.872, -0.798, -12.559], [-0.848, 0.069, -12.547], [-3.583, 0.751, -12.553], [-5.136, -3.47, -12.549], [-1.548, 2.724, -12.517], [-6.26, -0.041, -10.533], [-4.694, 2.766, -10.533], [-3.107, 5.464, -10.541], [-0.051, -0.008, -10.525], [-4.729, -2.771, -10.525], [-3.177, 0.028, -10.523], [-1.569, 2.725, -10.445], [-6.29, 1.815, -9.896], [-4.7, 4.557, -9.863], [-4.71, -0.935, -9.857], [-1.598, -0.904, -9.857], [-1.554, 4.539, -9.843], [-3.15, 1.833, -9.84], [-6.303, -3.651, -9.837], [-6.29, 1.816, -7.931], [-4.711, 4.549, -7.895], [-4.714, -0.919, -7.892], [-1.584, -0.908, -7.892], [-1.571, 4.545, -7.88], [-3.15, 1.817, -7.878], [-6.289, -3.637, -7.875], [-6.285, -0.001, -7.321], [-0.004, -0.006, -7.32], [-4.72, 2.73, -7.321], [-1.573, 2.724, -7.307], [-4.716, -2.728, -7.307], [-3.15, -0.0, -7.307], [-3.144, 5.451, -7.307], [-4.718, -2.725, -5.42], [-6.287, 0.003, -5.431], [-3.146, 0.0, -5.42], [-4.723, 2.725, -5.43], [0.001, -0.005, -5.43], [-1.573, 2.724, -5.419], [-3.145, 5.448, -5.42], [-6.291, -3.635, -4.757], [-1.57, 4.542, -4.756], [-4.718, -0.908, -4.755], [-6.291, 1.816, -4.755], [-1.573, -0.908, -4.755], [-3.148, 1.818, -4.757], [-4.718, 4.54, -4.754], [-6.291, -3.632, -2.798], [-1.573, 4.54, -2.798], [-4.718, -0.908, -2.798], [-6.291, 1.816, -2.798], [-1.573, -0.908, -2.798], [-3.145, 1.816, -2.798], [-4.718, 4.54, -2.798], [-4.718, -2.724, -2.226], [-6.291, 0.0, -2.226], [-3.145, 0.0, -2.226], [-4.718, 2.724, -2.226], [0.0, 0.0, -2.226], [-1.573, 2.724, -2.226], [-3.145, 5.448, -2.226], [-4.718, -2.724, -0.334], [-6.291, 0.0, -0.334], [-3.145, 0.0, -0.334], [-4.718, 2.724, -0.334], [0.0, 0.0, -0.334], [-1.573, 2.724, -0.334], [-3.145, 5.448, -0.334], [-6.291, -3.632, 0.334], [-1.573, 4.54, 0.334], [-4.718, -0.908, 0.334], [-6.291, 1.816, 0.334], [-1.573, -0.908, 0.334], [-3.145, 1.816, 0.334], [-4.718, 4.54, 0.334], [-6.291, -3.632, 2.3], [-1.573, 4.54, 2.3], [-4.718, -0.908, 2.3], [-6.291, 1.816, 2.3], [-1.573, -0.908, 2.3], [-3.145, 1.816, 2.3], [-4.718, 4.54, 2.3], [-4.718, -2.724, 2.872], [-6.291, 0.0, 2.872], [-3.145, 0.0, 2.872], [-4.718, 2.724, 2.872], [0.0, 0.0, 2.872], [-1.573, 2.724, 2.872], [-3.145, 5.448, 2.872], [-4.719, -2.726, 4.764], [-6.291, -0.0, 4.764], [-3.146, -0.001, 4.767], [-4.719, 2.723, 4.765], [-0.0, 0.0, 4.764], [-1.572, 2.721, 4.763], [-3.147, 5.447, 4.763], [-6.29, -3.633, 5.43], [-1.574, 4.538, 5.423], [-4.72, -0.911, 5.428], [-6.293, 1.816, 5.429], [-1.571, -0.91, 5.427], [-3.146, 1.817, 5.428], [-4.719, 4.538, 5.428], [-1.575, 4.537, 7.378], [-4.719, 4.536, 7.39], [-1.569, -0.911, 7.389], [-6.29, -3.633, 7.394], [-6.296, 1.815, 7.391], [-3.146, 1.819, 7.392], [-4.721, -0.915, 7.391], [-3.145, -0.002, 7.952], [-6.299, -0.005, 7.958], [-3.143, 5.441, 7.961], [-4.725, 2.721, 7.966], [-1.569, 2.729, 7.966], [-6.294, -5.445, 7.97], [-4.714, -2.732, 7.971], [-3.142, -0.001, 9.832], [-6.303, -0.011, 9.844], [-3.139, 5.441, 9.851], [-1.569, 2.732, 9.861], [-4.735, 2.72, 9.864], [-4.708, -2.737, 9.876], [-6.293, -5.438, 9.876], [-4.71, -0.908, 10.544], [-3.156, 1.816, 10.549], [-1.576, -0.906, 10.559], [-6.311, 1.788, 10.567], [-4.695, 4.531, 10.587], [-1.578, 4.54, 10.608], [-6.293, -3.614, 10.588], [-0.187, 0.463, 12.936], [-4.331, -3.101, 12.953], [-0.703, 3.242, 12.987], [-3.287, 4.136, 12.988], [-5.367, 2.272, 12.984], [-1.197, 5.924, 12.988], [-2.249, -1.293, 13.032], [-2.798, 1.408, 13.046], [-4.856, -0.414, 13.041], [-5.917, -3.452, 15.02], [-4.88, 3.857, 15.028], [-6.945, 2.03, 15.035], [-2.768, 5.653, 15.026], [-6.446, -0.71, 15.035], [-2.244, 2.918, 15.038], [-1.703, 0.186, 15.066], [-3.846, -1.619, 15.067], [-4.343, 1.12, 15.08], [-2.257, -1.334, 17.145], [-4.361, -3.147, 17.142], [-3.299, 4.116, 17.134], [-0.147, 0.487, 17.142], [-5.392, 2.312, 17.146], [-2.767, 1.387, 17.15], [-1.202, 5.941, 17.136], [-4.88, -0.416, 17.151], [-0.675, 3.208, 17.137], [-2.765, 5.651, 19.252], [-4.863, 3.841, 19.258], [-2.245, 2.927, 19.258], [-6.959, 2.02, 19.264], [-4.34, 1.114, 19.263], [-1.717, 0.194, 19.262], [-6.443, -0.704, 19.26], [-3.821, -1.616, 19.264], [-5.916, -3.431, 19.26], [-2.254, -1.338, 21.356], [-4.35, -3.15, 21.354], [-3.296, 4.111, 21.352], [-0.155, 0.481, 21.35], [-5.394, 2.3, 21.355], [-2.775, 1.381, 21.353], [-1.203, 5.934, 21.356], [-4.877, -0.427, 21.355], [-0.678, 3.203, 21.351], [-2.767, 5.649, 23.479], [-4.856, 3.85, 23.481], [-2.233, 2.908, 23.47], [-6.954, 2.039, 23.484], [-4.337, 1.113, 23.471], [-1.714, 0.183, 23.475], [-6.45, -0.705, 23.472], [-3.828, -1.623, 23.476], [-5.916, -3.431, 23.48]]}}], "run_times": ["structure search with the learned potential PET-MAD, 2 runs (86 to 198 atoms): 572 to 860 s each on 16 vCPUs (AMD EPYC).", "r²SCAN relaxation in our DFT code, 2 runs (86 to 198 atoms): 123 to 232 s each on 16 vCPUs (AMD EPYC).", "r²SCAN single point in our DFT code (86 atoms): 482 s on 16 vCPUs (AMD EPYC).", "r²SCAN single point in our DFT code (198 atoms): 265 s on 16 vCPUs (AMD EPYC)."]}